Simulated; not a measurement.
{"formula": "Na3Mg2TaO6", "space_group": "C2/m", "property": "electric field gradients and quadrupole couplings", "method": {"name": "r²SCAN", "program": "dft", "known_error": "In our tests on 74 crystals, 83 quadrupole couplings of various elements lay typically 10% from the measured ones, and within 25% four times in five, though small ones can be far off."}, "notes": ["The gradients are for atoms at rest. Vzz is the tensor's principal value of largest size. A coupling is the size of eQVzz/h, for the isotope's tabulated quadrupole moment Q (Stone, IAEA, INDC(NDS)-0833, 2021). A site's number counts its element's sites in the structure's order.", "Spin–orbit coupling is left out, which can move the gradients at and beside Ta. In our tests it moved some heavy elements' by next to nothing, and Bi's in Bi₂Se₃ by over half.", "The remaining notes are on the crystal's structure and ground state.", "In a wide-gap oxide of Ti, V, Nb, Ta, Mo or W, the gap in r²SCAN is typically 0 to 15% below the measured edge of absorption, by our tests."], "caution": "Some of these results are doubtful; see the notes after them.", "structure": {"cell": {"a": 5.314, "b": 9.2, "c": 5.648, "beta": 108.27}, "sites": [["Na", "2a", 0, 0, 0], ["Na", "4g", 0, 0.3275, 0], ["Mg", "4h", 0, 0.1663, 0.5], ["Ta", "2d", 0, 0.5, 0.5], ["O", "4i", 0.2513, 0, 0.7032], ["O", "8j", 0.2263, 0.3415, 0.7037]], "relaxed_in": "r²SCAN", "starting_structure": "a calculated one from the Alexandria database"}, "values": {"sites": {"Na1": {"Vzz_1e21_V_per_m2": -1.22, "asymmetry": 0.31, "Vzz_axis": "at 40° to its shortest bond (to O)", "isotope": "23Na", "quadrupole_coupling_size_MHz": 3.08, "highest_NQR_line_MHz": 1.56}, "Na2": {"Vzz_1e21_V_per_m2": -1.1, "asymmetry": 0.06, "Vzz_axis": "at 38° to its shortest bond (to O)", "isotope": "23Na", "quadrupole_coupling_size_MHz": 2.77, "highest_NQR_line_MHz": 1.39}, "Mg": {"Vzz_1e21_V_per_m2": 0.56, "asymmetry": 0.01, "isotope": "25Mg", "quadrupole_coupling_size_MHz": 2.7, "highest_NQR_line_MHz": 0.811}, "Ta": {"Vzz_1e21_V_per_m2": 13.2, "asymmetry": 0.13, "isotope": "181Ta", "quadrupole_coupling_size_MHz": 1010, "highest_NQR_line_MHz": 216}, "O1": {"Vzz_1e21_V_per_m2": 0.29, "asymmetry": 0.91, "isotope": "17O", "quadrupole_coupling_size_MHz": 0.18, "highest_NQR_line_MHz": 0.048}, "O2": {"Vzz_1e21_V_per_m2": 0.28, "asymmetry": 0.35, "isotope": "17O", "quadrupole_coupling_size_MHz": 0.174, "highest_NQR_line_MHz": 0.051}}}, "ground_state": {"method": "r²SCAN", "program": "dft", "energy_above_hull_meV_per_atom": 7, "magnetic_order": "none"}, "notes_on_the_results": {"notes": ["Where the asymmetry is near 1, Vzz's sign and axis say little."]}, "run_times": {"this_property": ["r²SCAN single point with electric field gradients (12 atoms, 288 k-points): 8 s on 4 vCPUs (AMD EPYC)."]}}